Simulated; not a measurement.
{"formula": "Ti3AuIn2", "space_group": "P4/mmm", "property": "plasma frequency and Fermi velocity", "method": {"name": "r²SCAN", "program": "The DFT code and BoltzTraP2 26.3.1", "known_error": "In our tests on 28 metals, its plasma frequencies missed the measured ones by 13% in the median and were mostly too high, most of all in the magnets Fe and FeSn, at 1.7 and 2.6 times the measured."}, "notes": ["BoltzTraP2 interpolated the bands from 2912 irreducible k-points. The sums over the Fermi surface are at 300 K, without spin–orbit coupling. The plasma frequency is Drude's, unscreened. All electrons are taken to have one mean free path λ, which isn't calculated. Correlations that make electrons heavier are left out.", "These are the figures of the magnetic order that is given, and can change much with that order.", "The remaining notes are on the crystal's structure and ground state.", "r²SCAN can give a metal moments that are too large, or that the real one lacks, and can choose the wrong order."], "structure": {"cell": {"a": 2.972, "c": 12.595}, "sites": [["Ti", "1a", 0, 0, 0], ["Ti", "2g", 0, 0, 0.3484], ["Au", "1d", 0.5, 0.5, 0.5], ["In", "2h", 0.5, 0.5, 0.1737]], "relaxed_in": "r²SCAN", "starting_structure": "a calculated one from the Alexandria database"}, "values": {"plasma_frequency_eV": 3.43, "rms_fermi_velocity_1e5_m_per_s": 4.37, "resistivity_times_mean_free_path_1e-16_ohm_m2": 20.1, "lowest_plasma_frequency_eV": 1.42, "highest_plasma_frequency_eV": 4.08, "resistivity_times_mean_free_path_along_best_axis_1e-16_ohm_m2": 14.5, "resistivity_times_mean_free_path_along_worst_axis_1e-16_ohm_m2": 90.8, "spin_polarisation_of_current_percent": -4}, "ground_state": {"method": "r²SCAN", "program": "dft", "energy_above_hull_meV_per_atom": 23, "magnetic_order": "ferrimagnetic"}, "notes_on_the_results": {"notes": ["The plasma frequency is 4.08 eV in the ab plane and 1.42 along c, with a root mean square of 3.43.", "The resistivity times λ is 14.5 × 10⁻¹⁶ Ω m² in the ab plane and 90.8 along c, with a harmonic mean of 20.1.", "The mean plasma frequency is 2.38 eV for the majority spin and 2.47 eV for the minority spin, which add in squares. In these sums the two spins have 0.27 and 0.17 states per eV and atom, with root-mean-square velocities of 3.87 and 5.06 × 10⁵ m/s. With one relaxation time, the current's spin polarisation is 4%, in favour of the minority spin."]}, "run_times": {"this_property": ["r²SCAN single point with band energies, 11 runs (6 atoms, 784 k-points, spin-polarised): from 12 s (bands at 84 k-points) to 33 s (bands at 971 k-points) on 16 vCPUs (AMD EPYC), summing to 4.0 min.", "BoltzTraP2, band interpolation and Boltzmann transport, 5 runs (6 atoms): from 8 s (9 bands, 84 irreducible k-points) to 72 s (10 bands, 2,912 irreducible k-points) on 4 vCPUs (Intel Xeon), summing to 2.0 min.", "Together these used 72 vCPU-minutes."]}}